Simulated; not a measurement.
{"formula": "Sc3Hf4", "space_group": "P6_3/m", "property": "orbital make-up of the electronic states", "method": {"name": "r²SCAN, with Löwdin's projections of the states", "program": "our DFT code", "known_error": "In our tests on 61 crystals, our DFT code and VASP agreed within 0.05 eV on a centre and 1 point on a share nine times in ten, but another choice of orbitals often changes a share by 10 to 60% of itself, and typically moves a centre by 0.1 eV, or by 0.3 for an early metal's d and 0.7 for a metal's p."}, "notes": ["Our DFT code projects the states on free atoms' orbitals, made orthogonal by Löwdin's method, and our own script averages over energy, so counts and shares are approximate.", "A shell's centre is the mean energy of the middle 80% of its filled states, over all its element's atoms, and its marks are the means around their 10% and 90% points. Its count includes its share of the bonds, so a formally empty shell has one too.", "Energies are from the Fermi level, and states are counted down to −17 eV. A shell may have gaps between its marks, so its centre is a mean and needn't be a level. Weight in a distant band can pull a mark far out, and the centre too.", "Densities of states are of both spins, and are converged to about 5%, except beside narrow peaks and in dips. Those at the Fermi level are averaged over about 0.1 eV, so beside a steep edge they take in its tail.", "The rest of the states lies in shells that aren't named, such as most elements' outer s, or in no orbital, as between the atoms. Most metals' empty p shells aren't projected on, so their neighbours' counts and shares take in part of that weight.", "The d shell of Sc is wide enough to take in part of the neighbours' states, so its weight in the filled states and at the Fermi level can be too high.", "These states are calculated without spin–orbit coupling, which would split Hf 5d."], "structure": {"cell": {"a": 8.595, "c": 5.065}, "sites": [["Sc", "6h", 0.0503, 0.2457, 0.25], ["Hf", "2c", "1/3", "2/3", 0.25], ["Hf", "6h", 0.4856, 0.3862, 0.25]], "relaxed_in": "r²SCAN", "starting_structure": "a calculated one from the Alexandria database"}, "values": {"filled_shells": {"Sc 3d": {"electrons_per_atom": 1.8, "centre_eV": -0.96, "lower_mark_eV": -2.5, "upper_mark_eV": -0.1}, "Hf 5d": {"electrons_per_atom": 3.1, "centre_eV": -1.39, "lower_mark_eV": -2.9, "upper_mark_eV": -0.3}}, "states_at_the_fermi_level_per_eV_per_atom": 1.06, "mean_states_per_eV_per_atom_in_ranges_from_the_fermi_level": {"−1.5 to 0 eV": 1.19, "−0.3 to 0 eV": 1.26, "0 to 0.3 eV": 0.79, "0 to 1.5 eV": 1.24}, "shares_at_the_fermi_level_percent": {"Sc 3d": 44, "Hf 5d": 43, "the rest": 13}, "states_at_the_fermi_level_per_eV_per_atom_of_its_element": {"Sc 3d": 1.08, "Hf 5d": 0.81}}, "ground_state": {"method": "r²SCAN", "program": "our DFT code", "energy_above_hull_meV_per_atom": 15, "magnetic_order": "none"}, "notes_on_the_results": {"notes": ["Within 1.5 eV of the Fermi level the density of states, per eV and atom and averaged over about 0.1 eV, is highest (2.16) at +1.40 eV. Within 1.5 eV of the Fermi level it is lowest (0.72) at +0.20 eV."]}, "run_times": {"this_property": ["Our DFT code, r²SCAN single point with density of states (14 atoms, 175 k-points, 1,053-point k-mesh for the density of states): 1.8 min on 16 vCPUs (Intel Xeon)."]}}